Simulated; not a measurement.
{"formula": "Li2Si3O7", "space_group": "Pbcm", "property": "refractive index and optical absorption", "method": {"name": "r²SCAN by independent particles, moved to HSE06's gap, without excitons, local fields, phonons or spin–orbit coupling", "program": "dft", "known_error": "In our tests on 54 crystals with direct gaps over 1.2 eV, it missed the refractive index measured below the gap by 3% on average, while Abbe numbers were about a quarter too high, and absorption near the edge was often only half the measured."}, "notes": ["The onsets share the error of HSE06's gap. In our tests on 19 crystals other than halides to which it gave over 6 eV, HSE06 missed the measured gap, mostly an edge of absorption, by 0.65 eV on average, and was usually too narrow.", "The remaining notes are on the crystal's structure and ground state.", "The gap in r²SCAN is typically 20 to 30% too narrow, by our tests."], "values": {"refractive_index_at_long_wavelengths": 1.52, "electronic_permittivity": 2.31, "refractive_index_at_589_nm": 1.53, "birefringence_at_long_wavelengths": 0.0, "birefringence_at_589_nm": 0.0, "abbe_number": 84, "onset_of_direct_absorption_at_1_per_μm_eV": 7.61, "onset_above_band_gap_eV": 0.42, "onset_of_direct_absorption_at_10_per_μm_eV": 9.0, "direct_absorption_at_589_nm_per_μm": 0, "efficiency_of_an_ideal_solar_cell_0.5_μm_thick_by_direct_absorption_percent": 0.0}, "structure": {"cell": {"a": 5.977, "b": 4.87, "c": 19.673}, "sites": [["Li", "8e", 0.1446, 0.0595, 0.0438], ["Si", "4d", 0.1514, 0.5824, 0.25], ["Si", "8e", 0.3536, 0.5546, 0.1039], ["O", "4d", 0.0758, 0.9011, 0.25], ["O", "8e", 0.1602, 0.0458, 0.5552], ["O", "8e", 0.2995, 0.5154, 0.1839], ["O", "8e", 0.4121, 0.6186, 0.5899]], "relaxed_in": "r²SCAN", "starting_structure": "a measured one from the Crystallography Open Database"}, "ground_state": {"method": "r²SCAN", "program": "dft", "energy_above_hull_meV_per_atom": 1, "magnetic_order": "none"}, "notes_on_the_results": {"notes": ["Every transition is moved up by 1.18 eV, which makes the least direct gap 7.25 eV, as in HSE06. The band gap in HSE06 is 7.19 eV, and without phonons nothing is absorbed between the two.", "The transition across r²SCAN's least direct gap, at Γ, is forbidden or nearly so: its Kane energy 2|p|²/m is under 0.01 eV. The first transition at that point whose mean Kane energy is 1 eV or more lies 1.42 eV higher.", "Direct absorption that is under 1 per μm, but can still matter in a thick piece, begins at the least direct gap of 7.25 eV.", "Some polarisation reaches 1 per μm at 7.48 eV, and at 7.76 eV all of them do, a spread of 0.28 eV. By axis, it is first reached at 7.76 eV along a, 7.48 eV along b and 7.63 eV along c."]}, "run_times": {"this_property": ["HSE06 single point with band energies (48 atoms, 12 k-points, bands at 8 k-points): 63 s on 16 vCPUs (AMD EPYC).", "r²SCAN single point with independent-particle optics, 2 runs (48 atoms, 32 k-points): 20 s (1 k-point for the optics, 91 empty bands) and 4.1 min (138 empty bands) on 16 vCPUs (AMD EPYC).", "Together these used 88 vCPU-minutes."]}}